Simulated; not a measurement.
{"formula": "PbBi2O4", "space_group": "C2/m", "property": "spin–orbit splittings at the band edges", "method": {"name": "r²SCAN with spin–orbit coupling", "program": "dft", "known_error": "In our tests on 11 semiconductors with no atom heavier than tellurium, r²SCAN's split-off energies were typically 5% under the measured ones (in Carrier and Wei, arXiv:cond-mat/0403409), while its gaps are usually too narrow, and its spin splittings have had only one test against measurement (Sakano et al., arXiv:1205.3005)."}, "notes": ["The bands, and so the gap, were made self-consistent with spin–orbit coupling, with no atom moved.", "The crystal has an inversion, which with time reversal keeps every level twofold, so no band's spins are split.", "Coordinates of k are in the reciprocal axes of the conventional cell.", "The remaining notes are on the crystal's structure and ground state.", "Without spin–orbit coupling, a wide gap in r²SCAN+rVV10 of an oxide of Bi is typically within about 10% of the measured edge of absorption.", "With spin–orbit coupling a gap in r²SCAN+rVV10 is usually too narrow, so it needn't be nearer the real one than the gap without."], "structure": {"cell": {"a": 19.742, "b": 4.318, "c": 5.836, "beta": 90.83}, "sites": [["Pb", "4i", 0.2312, 0, 0.2657], ["Bi", "4i", 0.1055, 0, 0.7974], ["Bi", "4i", 0.4304, 0, 0.7347], ["O", "4i", 0.0828, 0, 0.158], ["O", "4i", 0.2077, 0, 0.8688], ["O", "4i", 0.3365, 0, 0.583], ["O", "4i", 0.4043, 0, 0.0879]], "relaxed_in": "r²SCAN+rVV10", "starting_structure": "a calculated one from the Open Quantum Materials Database"}, "values": {"r²SCAN_gap_without_the_coupling_eV": 2.33, "r²SCAN_gap_with_the_coupling_eV": 2.19, "valence_top_at": "near k = (0.98, 0.45, −0.5)", "conduction_bottom_at": "zone-boundary point k = (0.5, 0.5, −0.5)", "valence_spin_splitting_meV": 0, "valence_spin_splitting_coefficient_α_eV_Å": 0, "conduction_spin_splitting_meV": 0, "conduction_spin_splitting_coefficient_α_eV_Å": 0}, "ground_state": {"method": "r²SCAN+rVV10", "program": "dft", "energy_above_hull_meV_per_atom": 56, "magnetic_order": "none"}, "notes_on_the_results": {"notes": ["Without the coupling, neither edge is a threefold level that lies clear of the other bands, so no split-off energy is given.", "The remaining notes are on the crystal's structure and ground state.", "Another structure of this formula, one built by analogy with a form of PbAs₂O₄, in space group P2_1/c, lies 34 meV per atom below the crystal."]}, "run_times": {"this_property": ["r²SCAN single point, 2 runs (14 atoms): 9 s (48 k-points) and 22 s (160 k-points) on 4 vCPUs (Intel Xeon).", "r²SCAN single point with band energies (14 atoms, 48 k-points, bands at 94 k-points): 14 s on 16 vCPUs (Intel Xeon).", "r²SCAN single point with band energies, 3 runs (14 atoms, 48 k-points): from 13 s (bands at 15 k-points) to 20 s (bands at 45 k-points) on 4 vCPUs (Intel Xeon), summing to 50 s.", "r²SCAN+SOC single point with band energies (14 atoms, 48 k-points, with a search for the band edges over many further k-points): 21 s on 16 vCPUs (Intel Xeon).", "Together these used 15 vCPU-minutes."]}}